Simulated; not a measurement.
{"formula": "Ti6O", "space_group": "P-31c", "property": "vacancy", "of": {"defect": "Ti vacancy", "charge": 0}, "method": {"name": "r²SCAN supercell, relaxed in a fixed cell", "program": "dft", "known_error": "In 25 pure metals the vacancy's energy was 0.3 eV from the measured one on average and up to 1.1 eV off; no alloy or metallic compound was checked, and of magnetic compounds only two oxides, whose O vacancies were 0.3 and 0.9 eV too high."}, "notes": ["It is in a supercell of 56 atoms that repeats every 9.4 Å.", "In the compound the chemical potential of Ti is at most its element's, and wherever it is lower, the vacancy costs less by as much."], "structure": {"cell": {"a": 5.103, "c": 9.444}, "sites": [["Ti", "12i", -0.005, 0.3317, 0.619], ["O", "2c", "1/3", "2/3", 0.25]], "relaxed_in": "r²SCAN", "starting_structure": "a measured one from the Crystallography Open Database"}, "values": {"formation_energy_with_its_atom_put_in_its_element_eV": 2.88, "the_same_with_no_atom_moved_eV": 3.06, "element_as": "ω-Ti (space group P6/mmm, lower in r²SCAN than its usual form)", "change_of_net_moment_muB": 0.0}, "ground_state": {"method": "r²SCAN", "program": "dft", "energy_above_hull_meV_per_atom": 0, "magnetic_order": "none"}, "notes_on_the_results": {"notes": ["Relaxing moves the nearest atom, O, by 0.09 Å outwards.", "A learned potential (PET-OMat) gave DFT its first guess, and found no other low minimum by pushing the atoms around this vacancy."]}, "run_times": {"this_property": ["The learned potential PET-OMat, relaxations of a supercell with a vacancy (55 atoms, 1 defect position): 23 s on 16 vCPUs (AMD EPYC).", "r²SCAN relaxation in a fixed cell, 2 runs (3×3×3 k-mesh): 5.2 min (55 atoms, 5 steps) and 7.8 min (56 atoms, 4 steps) on 16 vCPUs.", "r²SCAN single point, 5 runs: from 7 s (14 atoms, 864 k-points) to 20 min (55 atoms, 6×6×6 k-mesh) on 16 vCPUs, summing to 47 min.", "r²SCAN single point (14 atoms, 108 k-points): 4 s on 4 vCPUs (AMD EPYC).", "Together these used 16 vCPU-hours.", "Its runs, timed or not, include those on the perfect crystal, but not any shared ones behind its element's energy."]}}